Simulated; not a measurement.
{"formula": "Zr4PdCu3", "space_group": "Pmm2", "property": "electric field gradients and quadrupole couplings", "method": {"name": "r²SCAN", "program": "our DFT code", "known_error": "In our tests on 74 crystals, none a known magnet or with a U, 83 quadrupole couplings lay typically 10% from the measured ones, but small ones can be far off, and in four salts with nearly degenerate d orbitals Fe's Mössbauer splittings were mostly 1.6 to 3 times too large."}, "notes": ["The gradients are for atoms at rest. Vzz is the tensor's principal value of largest size. A coupling is the size of eQVzz/h, for the isotope's tabulated quadrupole moment Q (Stone, IAEA, INDC(NDS)-0833, 2021). A site's number counts its element's sites in the structure's order.", "The gradient at Pd is what is left of large parts that cancel. In our repeats of gradients over 0.3 × 10²¹ V/m² that passed our other checks, our DFT code's and VASP's sizes differed by over a quarter at 3 of 36 sites of Pd and 12 of 55 of Pt.", "The gradients are those of the magnetic state, whose order, uneven filling of the orbitals or slight distortion can give a site a gradient or an asymmetry that the structure's symmetry forbids. Where it makes a site's atoms differ, the largest is given. An NQR line leaves out the hyperfine field of that order, which would split it."], "caution": "Some of these results are doubtful; see the notes after them.", "values": {"sites": {"Zr1": {"Vzz_1e21_V_per_m2": -1.15, "asymmetry": 0.98, "isotope": "91Zr", "quadrupole_coupling_size_MHz": 4.91, "highest_NQR_line_MHz": 1.3}, "Zr2": {"Vzz_1e21_V_per_m2": -2.13, "asymmetry": 0.17, "isotope": "91Zr", "quadrupole_coupling_size_MHz": 9.05, "highest_NQR_line_MHz": 2.7}, "Zr3": {"Vzz_1e21_V_per_m2": 1.54, "asymmetry": 0.8, "isotope": "91Zr", "quadrupole_coupling_size_MHz": 6.55, "highest_NQR_line_MHz": 1.79}, "Zr4": {"Vzz_1e21_V_per_m2": 2.75, "asymmetry": 0.06, "isotope": "91Zr", "quadrupole_coupling_size_MHz": 11.7, "highest_NQR_line_MHz": 3.51}, "Pd": {"Vzz_1e21_V_per_m2": 11.2, "asymmetry": 0.45, "isotope": "105Pd", "quadrupole_coupling_size_MHz": 179, "highest_NQR_line_MHz": 51.7}, "Cu1": {"Vzz_1e21_V_per_m2": 4.13, "asymmetry": 0.19, "Vzz_axis": "along a", "isotope": "63Cu", "quadrupole_coupling_size_MHz": 22.0, "highest_NQR_line_MHz": 11.1}, "Cu2": {"Vzz_1e21_V_per_m2": 4.23, "asymmetry": 0.0, "Vzz_axis": "along a", "isotope": "63Cu", "quadrupole_coupling_size_MHz": 22.5, "highest_NQR_line_MHz": 11.2}, "Cu3": {"Vzz_1e21_V_per_m2": 4.43, "asymmetry": 0.02, "Vzz_axis": "along a", "isotope": "63Cu", "quadrupole_coupling_size_MHz": 23.6, "highest_NQR_line_MHz": 11.8}}}, "structure": {"cell": {"a": 3.306, "b": 4.178, "c": 10.377}, "sites": [["Zr", "1a", 0, 0, 0], ["Zr", "1b", 0, 0.5, 0.2872], ["Zr", "1c", 0.5, 0, 0.4887], ["Zr", "1d", 0.5, 0.5, 0.7871], ["Pd", "1a", 0, 0, 0.7175], ["Cu", "1b", 0, 0.5, 0.5596], ["Cu", "1c", 0.5, 0, 0.2134], ["Cu", "1d", 0.5, 0.5, 0.0659]], "relaxed_in": "r²SCAN", "starting_structure": "a calculated one from the Alexandria database"}, "ground_state": {"method": "r²SCAN", "program": "our DFT code", "energy_above_hull_meV_per_atom": 41, "magnetic_order": "antiferromagnetic", "kind_of_order_is_decided_in_this_method": false}, "notes_on_the_results": {"notes": ["By Löwdin's projections, Cu1's d orbitals hold 9.63 electrons, and dxy + dx²−y² − (dxz + dyz)/2 − dz² is −0.03, with z along the axis of Vzz; Cu2's d orbitals hold 9.62 electrons, and dxy + dx²−y² − (dxz + dyz)/2 − dz² is −0.03, with z along the axis of Vzz; Cu3's d orbitals hold 9.63 electrons, and dxy + dx²−y² − (dxz + dyz)/2 − dz² is −0.02, with z along the axis of Vzz. These counts move charge from anions to cations, so they compare only between sites with like neighbours, and to about 0.03 electron. A positive imbalance makes Vzz more positive, but uneven p orbitals, which aren't counted, often outweigh it.", "At Zr1, Zr2, Zr3, Zr4 and Pd, a coarser mesh of k-points may change the gradient by up to a quarter, or by 0.04 × 10²¹ V/m² where it is small.", "Where the asymmetry is near 1, Vzz's sign and axis say little.", "The remaining notes are on the crystal's structure and ground state.", "The magnetic order is undecided, since the lowest states are too close to rank with confidence. DFT often gives a metal weak moments that the real one lacks, so this one's may not be real."]}, "run_times": {"this_property": ["Our DFT code, r²SCAN single point with electric field gradients, 2 runs (16 atoms, spin-polarised): 2.1 min (312 k-points) and 4.0 min (640 k-points) on 16 vCPUs (AMD EPYC).", "Our DFT code, r²SCAN single point (16 atoms, 312 k-points, spin-polarised): 2.3 min on 16 vCPUs (AMD EPYC).", "Together these used 2.3 vCPU-hours."]}}